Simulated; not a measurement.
{"formula": "Nb3Mo(PO4)6", "space_group": "R3", "property": "magnetic ground state among collinear orders", "method": {"name": "r²SCAN+U (U = 2.7 eV on Mo)", "program": "dft", "known_error": "On oxides and halides with a U in our tests, it told rightly whether a magnet has a net moment or is an antiferromagnet in 158 of 184, missed measured ordered moments by 0.3 μB on average, and gave an order to 10 of 11 that really have none. Its competing phases and elements may have used one too. Put on one zero, their energies agreed within 0.13 meV per atom in nine of ten, but about one magnetic run in fifty ended in another state."}, "notes": ["The moments are spins alone, and a site's is that within a sphere whose radius is about 0.4 of its atom's shortest bond. That holds only a third to three quarters of a 4d or 5d ion's spin.", "The gap in r²SCAN+U may be too narrow, but a U on Mo or W can also open a gap in a crystal that is really a metal."], "caution": "Some of these results are doubtful; see the notes after them.", "values": {"magnetic_order": "ferromagnetic", "kind_of_order_is_decided_in_this_method": false, "net_moment_μB_per_formula_unit": 3.0, "magnetisation_T": 0.072, "site_moments_μB": {"Mo": 1.76}, "list_of_orders": [{"order": "parallel spins", "energy_meV_per_magnetic_atom": 0}, {"order": "spins opposed in none of the Mo–Mo pairs at 8.69 Å and all at 8.98 Å", "energy_meV_per_magnetic_atom": 0.0}, {"order": "spins opposed in 2/3 of the Mo–Mo pairs at 8.69 Å and 1/3 at 8.98 Å", "energy_meV_per_magnetic_atom": 0.1}, {"order": "spins opposed in 2/3 of the Mo–Mo pairs at 8.69 Å and 2/3 at 8.98 Å", "energy_meV_per_magnetic_atom": 0.1}]}, "structure": {"cell": {"a": 8.69, "c": 22.347}, "sites": [["Nb", "3a", 0, 0, 0], ["Nb", "3a", 0, 0, 0.216], ["Nb", "3a", 0, 0, 0.4984], ["Mo", "3a", 0, 0, 0.7151], ["P", "9b", 0.0502, 0.6627, 0.774], ["P", "9b", 0.0519, 0.3832, 0.2752], ["O", "9b", -0.0024, 0.1875, 0.263], ["O", "9b", 0.0209, 0.1945, 0.5516], ["O", "9b", 0.058, 0.8372, 0.7687], ["O", "9b", 0.0496, 0.8463, 0.053], ["O", "9b", 0.1607, 0.6852, 0.1151], ["O", "9b", 0.1497, 0.6608, 0.8305], ["O", "9b", 0.1755, 0.4571, 0.619], ["O", "9b", 0.1722, 0.4456, 0.3283]], "relaxed_in": "r²SCAN+U (U = 2.7 eV on Mo)", "starting_structure": "a guess, made by putting other elements into another crystal's structure, and relaxing or resizing it with learned potentials"}, "ground_state": {"method": "r²SCAN+U", "program": "dft", "energy_above_hull_meV_per_atom": 0}, "notes_on_the_results": {"notes": ["By their coarse meshes of k-points, the list's energies can be several meV off.", "The magnetic order is undecided, since the lowest states are too close to rank with confidence. One of them has opposed spins and no net moment, and the values are for another. The spins lie 8.7 Å or more apart and hardly couple, so they would be paramagnetic at all but the lowest temperatures.", "This is the lowest state found from five collinear starts. The list's distances and energies, per Mo, are from rougher runs with fewer k-points, on the structure relaxed from parallel spins. With the full k-points, and relaxed only where that promised a gain, the best other state lies within 0.1 meV per Mo of it. The list leaves out the state without moments, which lies at +2967."]}}